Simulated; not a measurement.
{"formula": "TiO2", "space_group": "C2/m", "property": "Seebeck coefficient against doping and temperature", "of": {"carriers": "holes"}, "method": {"name": "Boltzmann equation at a constant relaxation time, on HSE06's bands with spin–orbit coupling, as our own script fitted them to its levels and r²SCAN's", "program": "The DFT code and BoltzTraP2 26.3.1"}, "notes": ["BoltzTraP2 interpolated the bands from 284 k-points that symmetry leaves distinct, and misses further points near the edges by about 1 meV.", "Each mass is that of one parabolic band with as many holes and the same conductivity or Seebeck coefficient.", "The values without an axis are for grains of all orientations side by side. In so low a symmetry the axes are the conductivity's principal ones, which are found anew at each doping and temperature.", "While one sign of carrier conducts, the coefficient depends on how the relaxation time changes with energy, and not on its length. The second set of values has scattering in proportion to the density of states, which in doped crystals missed measurements by more, nearly always falling short, and sometimes had the wrong sign.", "Doping only moves the Fermi level in the static crystal's bands, which is crude at 10²¹ per cm³. Phonon drag and polarons are left out, and whether the crystal can be so doped or so heated isn't calculated.", "The remaining notes are on the crystal's structure and ground state.", "In a wide-gap oxide of Ti, V, Nb, Ta, Mo or W, the gap in r²SCAN is typically 0 to 15% below the measured edge of absorption, by our tests."], "caution": "Some of these results are doubtful; see the notes after them.", "structure": {"cell": {"a": 12.187, "b": 3.733, "c": 6.561, "beta": 107.01}, "sites": [["Ti", "4i", 0.1007, 0, 0.2097], ["Ti", "4i", 0.1944, 0, 0.7827], ["O", "4i", 0.0583, 0, 0.8705], ["O", "4i", 0.133, 0, 0.5036], ["O", "4i", 0.264, 0, 0.1531], ["O", "4i", 0.3615, 0, 0.7942]], "relaxed_in": "r²SCAN", "starting_structure": "a calculated one from the Materials Project"}, "values": {"net_doping_per_cm3": [1e+18, 1e+19, 1e+20, 1e+21], "seebeck_coefficient_microvolt_per_K": {"300 K": [756, 558, 361, 179], "600 K": [843, 644, 446, 252], "900 K": [878, 680, 482, 284]}, "seebeck_coefficient_with_scattering_by_density_of_states_microvolt_per_K": {"300 K": [688, 490, 294, 121], "600 K": [796, 598, 400, 212], "900 K": [858, 660, 462, 269]}, "seebeck_coefficient_by_axis_microvolt_per_K": {"best conducting": {"300 K": [747, 549, 352, 169], "600 K": [831, 633, 435, 240], "900 K": [864, 666, 467, 269]}, "second": {"300 K": [761, 563, 366, 182], "600 K": [856, 658, 460, 266], "900 K": [898, 700, 502, 305]}, "third": {"300 K": [777, 579, 382, 202], "600 K": [853, 655, 457, 259], "900 K": [879, 681, 482, 283]}}, "conductivity_over_relaxation_time_1e18_per_ohm_m_s": {"300 K": [0.0056, 0.056, 0.55, 5.1], "600 K": [0.0044, 0.044, 0.44, 4.2], "900 K": [0.0037, 0.037, 0.37, 3.6]}, "conductivity_over_relaxation_time_by_axis_1e18_per_ohm_m_s": {"best conducting": {"300 K": [0.0093, 0.093, 0.92, 8.2], "600 K": [0.0067, 0.067, 0.67, 6.3], "900 K": [0.0053, 0.053, 0.53, 5.1]}, "second": {"300 K": [0.0047, 0.047, 0.47, 4.4], "600 K": [0.0039, 0.039, 0.39, 3.8], "900 K": [0.0036, 0.036, 0.36, 3.5]}, "third": {"300 K": [0.0028, 0.028, 0.27, 2.7], "600 K": [0.0025, 0.025, 0.25, 2.5], "900 K": [0.0022, 0.022, 0.22, 2.1]}}, "fermi_level_below_the_valence_band_top_eV": {"300 K": [-0.16, -0.1, -0.04, 0.03], "600 K": [-0.39, -0.27, -0.15, -0.02], "900 K": [-0.63, -0.45, -0.28, -0.09]}, "conductivity_mass_in_electron_masses": {"300 K": [5.0, 5.0, 5.1, 5.5], "600 K": [6.4, 6.4, 6.5, 6.7], "900 K": [7.7, 7.7, 7.7, 7.9]}, "seebeck_mass_in_electron_masses": {"300 K": [7.6, 7.6, 7.7, 8.0], "600 K": [7.5, 7.5, 7.5, 7.4], "900 K": [6.5, 6.6, 6.5, 6.4]}, "highest_power_factor_over_relaxation_time_1e10_W_per_m_K2_s": {"300 K": 16, "600 K": 27, "900 K": 29}, "doping_at_that_power_factor_per_cm3": {"300 K": 1e+21, "600 K": 1e+21, "900 K": 1e+21}, "seebeck_coefficient_at_that_power_factor_microvolt_per_K": {"300 K": 179, "600 K": 252, "900 K": 284}, "gap_of_these_bands_eV": 4.38}, "ground_state": {"method": "r²SCAN", "program": "dft", "energy_above_hull_meV_per_atom": 0, "magnetic_order": "none"}, "notes_on_the_results": {"notes": ["The holes are so heavy that they may hop rather than move in bands, which the calculation assumes.", "The bands are r²SCAN's, corrected by a fit to HSE06's own levels at 44 k-points. Near the edges the fit misses a point that is left out of it by about 4 meV, on average.", "The bands have a gap of 4.38 eV, against a gap of 3.21 eV in r²SCAN with spin–orbit coupling.", "Within 0.3 eV of their top, the valence bands have maxima at a point near k = (1, 0.43, −0.5) (2 valleys), at the zone-boundary point k = (0.5, 0.5, −0.5) (2 valleys, 0.11 eV lower) and at a point near k = (0, 0.35, 0) (2 valleys, 0.16 eV lower). Here k is in the reciprocal axes of the conventional cell. Valleys with a barrier of under 15 meV between them count as one.", "The highest power factor is sought among the dopings of 10¹⁷ to 10²¹ per cm³ that give the coefficient the carriers' own sign, and leave the Fermi level within 0.5 eV of the gap. At 300, 600 and 900 K it is still rising at one of those limits."], "on_the_method": {"known_error": "In our only tests with gaps over 1 eV in r²SCAN, on three oxides and TiCoSb, whose gaps reach 2.2 eV, it fell short of all 14 measured coefficients, typically by a third."}}, "run_times": {"this_property": ["r²SCAN+SOC single point with band energies, 5 runs (12 atoms, 72 k-points): from 8 s (bands at 13 k-points) to 19 s (bands at 101 k-points) on 16 vCPUs (AMD EPYC), summing to 73 s.", "Gaussian-process model of a hybrid's correction to the bands, 3 runs: 1 to 2 s each on 4 vCPUs (AMD EPYC), summing to 5 s.", "HSE06+SOC single point with band energies, 2 runs (12 atoms, 36 k-points, light settings): 75 s (bands at 13 k-points) and 81 s (bands at 18 k-points) on 16 vCPUs (AMD EPYC).", "BoltzTraP2, band interpolation and Boltzmann transport (12 atoms, 13 bands, 284 irreducible k-points): 5 s on 4 vCPUs (AMD EPYC).", "BoltzTraP2, band interpolation and search for valleys (12 atoms, 13 bands, 284 irreducible k-points): 2 s on 4 vCPUs (AMD EPYC).", "Together these used 62 vCPU-minutes."]}}